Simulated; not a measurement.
{"formula": "BaY2Mo4O16", "space_group": "C2/c", "property": "orbital make-up of the electronic states", "method": {"name": "r²SCAN, with Löwdin's projections of the states", "program": "our DFT code", "known_error": "In our tests on 61 crystals, our DFT code and VASP agreed within 0.05 eV on a centre and 1 point on a share nine times in ten, but another choice of orbitals often changes a share by 10 to 60% of itself, and typically moves a centre by 0.1 eV, or by 0.3 for an early metal's d and 0.7 for a metal's p."}, "notes": ["Our DFT code projects the states on free atoms' orbitals, made orthogonal by Löwdin's method, and our own script averages over energy, so counts and shares are approximate.", "A shell's centre is the mean energy of the middle 80% of its filled states, over all its element's atoms, and its marks are the means around their 10% and 90% points. Its count includes its share of the bonds, so a formally empty shell has one too.", "What a shell has below the lowest energy that is counted, as in the 2s bands of N, O and F, is left out, so its count can be short.", "Energies are from the valence-band top, and states are counted down to −12 eV, or −17 for Ba 5p. A shell may have gaps between its marks, so its centre is a mean and needn't be a level. Weight in a distant band can pull a mark far out, and the centre too.", "The shares of the highest filled and the lowest empty state are means over any states that are degenerate with them. Those within 0.3 eV can differ, since a flatter band nearby can outweigh that state.", "The rest of the states lies in shells that aren't named, such as most elements' outer s, or in no orbital, as between the atoms. Most metals' empty p shells aren't projected on, so their neighbours' counts and shares take in part of that weight.", "The empty d shell of Ba is projected on for the shares, and not for the counts.", "The d shells of Ba and Y are wide enough to take in part of the neighbours' states, so their weight in the filled states can be too high.", "These states are calculated without spin–orbit coupling, which would split Ba 5p.", "The remaining notes are on the crystal's structure and ground state.", "In a wide-gap oxide of Ti, V, Nb, Ta, Mo or W, the gap in r²SCAN is typically 0 to 15% below the measured edge of absorption, by our tests."], "values": {"filled_shells": {"Ba 5p": {"electrons_per_atom": 5.9, "centre_eV": -9.78, "lower_mark_eV": -9.9, "upper_mark_eV": -8.9}, "Y 4d": {"electrons_per_atom": 1.1, "centre_eV": -3.06, "lower_mark_eV": -4.7, "upper_mark_eV": -1.1}, "Mo 4d": {"electrons_per_atom": 3.4, "centre_eV": -3.83, "lower_mark_eV": -4.7, "upper_mark_eV": -2.5}, "O 2p": {"electrons_per_atom": 4.8, "centre_eV": -2.13, "lower_mark_eV": -4.3, "upper_mark_eV": -0.4}}, "shares_within_0.3_eV_of_the_valence_band_top_percent": {"O 2p": 96, "Mo 4d": 1, "the rest": 2}, "shares_within_0.3_eV_of_the_conduction_band_bottom_percent": {"Mo 4d": 58, "O 2p": 31, "Y 4d": 5, "Ba 5d": 1, "the rest": 5}, "shares_of_the_highest_filled_state_percent": {"O 2p": 97, "Mo 4d": 1, "the rest": 2}, "shares_of_the_lowest_empty_state_percent": {"Mo 4d": 59, "O 2p": 27, "Y 4d": 6, "Ba 5d": 2, "the rest": 7}}, "structure": {"cell": {"a": 5.221, "b": 12.543, "c": 19.461, "beta": 91.94}, "sites": [["Ba", "4e", 0, 0.0325, 0.25], ["Y", "8f", 0.0026, 0.148, 0.4682], ["Mo", "8f", 0.0017, 0.2573, 0.8528], ["Mo", "8f", 0.013, 0.441, 0.0907], ["O", "8f", 0.1221, 0.4168, 0.3319], ["O", "8f", 0.1311, 0.1361, 0.828], ["O", "8f", 0.1601, 0.3301, 0.0439], ["O", "8f", 0.1718, 0.2387, 0.567], ["O", "8f", 0.2077, 0.3028, 0.7109], ["O", "8f", 0.229, 0.4514, 0.6024], ["O", "8f", 0.238, 0.1508, 0.1323], ["O", "8f", 0.2435, 0.0175, 0.535]], "relaxed_in": "r²SCAN", "starting_structure": "a calculated one from the Materials Project"}, "ground_state": {"method": "r²SCAN", "program": "our DFT code", "energy_above_hull_meV_per_atom": 0, "magnetic_order": "none"}, "notes_on_the_results": {"notes": ["The highest energy at which Ba 5p holds most of the states is −9.69 eV, and the next band begins 4.70 eV above that."]}, "run_times": {"this_property": ["Our DFT code, r²SCAN single point with density of states, 2 runs (46 atoms, 75 k-points, 432-point k-mesh for the density of states): 5.3 to 6.0 min each on 16 vCPUs (Intel Xeon).", "Of these, the runs added for the analysis of the shells (methods run: r²SCAN) used 85 vCPU-minutes.", "Of these, the runs added for the analysis of the band edges (methods run: r²SCAN) used 95 vCPU-minutes.", "A calculation may also rest on runs that weren't added for it."]}}